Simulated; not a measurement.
{"formula": "SrMg2O3", "space_group": "Immm", "property": "quasiparticle band gap", "method": {"name": "G₀W₀ from r²SCAN, without phonons or spin–orbit coupling, but for the values that name the coupling", "program": "dft", "known_error": "In our tests on 25 oxides such as SnO₂, CaO and LaAlO₃, G₀W₀ from r²SCAN missed 12 measured band gaps by 0.4 eV on average, either way, and lay 0.3 above 13 edges of absorption."}, "notes": ["For the gap with spin–orbit coupling, each band edge is moved as the coupling moves it in r²SCAN.", "Excitons absorb light below this gap: by some tens of meV in a covalent semiconductor, by up to several tenths of an eV in an oxide, and by 1 to 4 eV where molecular ions or separate groups, such as NO₂⁻ or VO₄³⁻, hold them.", "The DFT code gives the quasiparticle levels, and our own scripts extrapolate them in plane waves and k-points and interpolate them onto a denser mesh of k-points."], "values": {"band_gap_eV": 6.06, "gap_type": "direct", "valence_top_at": "Γ", "conduction_bottom_at": "Γ", "least_direct_gap_eV": 6.06, "numerical_error_eV": 0.07, "quasiparticle_weight_at_valence_top": 0.78, "quasiparticle_weight_at_conduction_bottom": 0.85, "gap_between_the_same_states_in_r²SCAN_eV": 4.09, "gap_between_the_same_states_with_bare_exchange_eV": 13.3, "band_gap_with_spin_orbit_eV": 6.06, "least_direct_gap_with_spin_orbit_eV": 6.06}, "structure": {"cell": {"a": 3.354, "b": 4.139, "c": 10.55}, "sites": [["Sr", "2a", 0, 0, 0], ["Mg", "4i", 0, 0, 0.3104], ["O", "2c", 0.5, 0.5, 0], ["O", "4j", 0.5, 0, 0.2014]], "relaxed_in": "r²SCAN", "starting_structure": "a calculated one from the Open Quantum Materials Database"}, "ground_state": {"method": "r²SCAN", "program": "dft", "energy_above_hull_meV_per_atom": 70, "band_gap_eV": 4.09, "magnetic_order": "none"}, "notes_on_the_results": {"notes": ["On 128 k-points, with the screening and the empty bands cut off at 100 eV, G₀W₀'s gap is an unconverged 5.46 eV. Extrapolating the mesh, from 72 and 128 points, changes that by −0.01 eV. Extrapolating the basis, by runs with harder PAW files and cutoffs of up to 400 eV on a coarser mesh, and by a remainder that is fitted to higher cutoffs in small cells, changes it by +0.61 eV. The numerical error is about ±0.07 eV, mostly from the basis.", "Spin–orbit coupling changes r²SCAN's gap by under 0.02 eV.", "The remaining notes are on the crystal's structure and ground state.", "The crystal's relaxation began in space group Pmmn with 12 atoms in the primitive cell, and ended within 0.03 Å of the higher symmetry of space group Immm."]}, "run_times": {"this_property": ["G₀W₀@r²SCAN quasiparticle energies with their ground state, 5 runs (6 atoms): from 10 s (12 k-points, 190 bands, 100 eV screening cutoff) to 38 s (128 k-points, 190 bands, 100 eV screening cutoff) on 4 vCPUs (Intel Xeon), summing to 2.1 min.", "G₀W₀@r²SCAN quasiparticle energies with their ground state (6 atoms, 12 k-points, 1,354 bands, 400 eV screening cutoff): 31 s on 16 vCPUs (Intel Xeon).", "r²SCAN single point with band energies (6 atoms, 144 k-points, bands at 32 k-points): 10 s on 4 vCPUs (Intel Xeon).", "r²SCAN+SOC single point with band energies (6 atoms, 144 k-points, with a search for the band edges over many further k-points): 10 s on 16 vCPUs (Intel Xeon).", "Together these used 20 vCPU-minutes."]}}